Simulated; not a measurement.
{"formula": "Mg2NiRuGe2", "space_group": "Ibam", "property": "Bader charges", "method": {"name": "r²SCAN, with Bader's analysis of the density", "program": "our DFT code", "known_error": "In our tests on over 100 crystals, our DFT code's and VASP's mean charges of an element differed by 0.01 e in the median, and by about 0.3 e at most, in perchlorates, where our DFT code's match a calculation with all the electrons."}, "notes": ["A Bader charge is not an oxidation state: in a salt it's usually smaller, and in an alloy it also counts how the atoms share the space.", "Our own script averages the atoms' charges, and gives any maximum of the density on a bond between two like atoms of a non-metal or metalloid to those atoms.", "Electrons between the atoms, as in an electride, count as an atom's unless the density has a maximum there."], "values": {"mean_charges_e": {"Mg": 1.59, "Ni": -0.47, "Ru": -0.94, "Ge": -0.88}, "mean_basin_volumes_Å3": {"Mg": 6.4, "Ni": 14.7, "Ru": 19.9, "Ge": 25.6}}, "structure": {"cell": {"a": 5.604, "b": 12.036, "c": 5.847}, "sites": [["Mg", "8j", 0.247, 0.1573, 0], ["Ni", "4a", 0, 0, 0.25], ["Ru", "4b", 0.5, 0, 0.25], ["Ge", "8j", 0.2467, 0.886, 0]], "relaxed_in": "r²SCAN", "starting_structure": "a calculated one from the Alexandria database"}, "ground_state": {"method": "r²SCAN", "program": "our DFT code", "energy_above_hull_meV_per_atom": 8, "magnetic_order": "none"}, "run_times": {"this_property": ["Our DFT code, r²SCAN single point with Bader charges (12 atoms, 432 k-points): 48 s on 4 vCPUs (AMD EPYC)."]}}